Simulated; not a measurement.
{"formula": "Si2TeSe3", "space_group": "Cm", "property": "Seebeck coefficient against doping and temperature", "of": {"carriers": "electrons"}, "method": {"name": "Boltzmann equation at a constant relaxation time, on HSE06's bands with spin–orbit coupling, as our own script fitted them to its levels and r²SCAN's", "program": "The DFT code and BoltzTraP2 26.3.1"}, "notes": ["BoltzTraP2 interpolated the bands from 241 k-points that symmetry leaves distinct, and misses further points near the edges by about 1 meV.", "Each mass is that of one parabolic band with as many electrons and the same conductivity or Seebeck coefficient.", "The values without an axis are for grains of all orientations side by side. In so low a symmetry the axes are the conductivity's principal ones, which are found anew at each doping and temperature.", "While one sign of carrier conducts, the coefficient depends on how the relaxation time changes with energy, and not on its length. The second set of values has scattering in proportion to the density of states, which in doped crystals missed measurements by more, nearly always falling short, and sometimes had the wrong sign.", "Doping only moves the Fermi level in the static crystal's bands, which is crude at 10²¹ per cm³. Phonon drag and polarons are left out, and whether the crystal can be so doped or so heated isn't calculated.", "The remaining notes are on the crystal's structure and ground state.", "The gap in r²SCAN+rVV10 is typically 20 to 30% too narrow, by our tests."], "caution": "Some of these results are doubtful; see the notes after them.", "values": {"net_doping_per_cm3": [1e+18, 1e+19, 1e+20, 1e+21], "seebeck_coefficient_microvolt_per_K": {"300 K": [-435, -242, -87, -33], "600 K": [-529, -333, -154, -63], "900 K": [-590, -393, -208, -88]}, "seebeck_coefficient_with_scattering_by_density_of_states_microvolt_per_K": {"300 K": [-382, -194, -54, 0], "600 K": [-473, -277, -103, -8], "900 K": [-524, -327, -142, -19]}, "seebeck_coefficient_by_axis_microvolt_per_K": {"best conducting": {"300 K": [-435, -242, -88, -33], "600 K": [-531, -335, -157, -62], "900 K": [-593, -396, -211, -87]}, "second": {"300 K": [-434, -241, -84, -50], "600 K": [-523, -327, -146, -90], "900 K": [-576, -378, -190, -119]}, "third": {"300 K": [-436, -244, -89, -17], "600 K": [-534, -338, -161, -36], "900 K": [-606, -409, -227, -55]}}, "conductivity_over_relaxation_time_1e18_per_ohm_m_s": {"300 K": [0.047, 0.46, 4.4, 34], "600 K": [0.044, 0.44, 4.2, 33], "900 K": [0.042, 0.41, 4.0, 32]}, "conductivity_over_relaxation_time_by_axis_1e18_per_ohm_m_s": {"best conducting": {"300 K": [0.07, 0.69, 6.6, 54], "600 K": [0.066, 0.66, 6.4, 53], "900 K": [0.063, 0.63, 6.1, 51]}, "second": {"300 K": [0.046, 0.46, 4.2, 24], "600 K": [0.043, 0.42, 4.0, 25], "900 K": [0.038, 0.38, 3.6, 25]}, "third": {"300 K": [0.025, 0.25, 2.4, 23], "600 K": [0.024, 0.24, 2.3, 22], "900 K": [0.023, 0.23, 2.3, 21]}}, "fermi_level_above_the_conduction_band_bottom_eV": {"300 K": [-0.07, 0.0, 0.11, 0.44], "600 K": [-0.19, -0.06, 0.09, 0.42], "900 K": [-0.33, -0.15, 0.05, 0.4]}, "conductivity_mass_in_electron_masses": {"300 K": [0.6, 0.61, 0.64, 0.84], "600 K": [0.64, 0.64, 0.67, 0.85], "900 K": [0.68, 0.68, 0.7, 0.87]}, "seebeck_mass_in_electron_masses": {"300 K": [0.63, 0.64, 0.66, 1.1], "600 K": [0.66, 0.66, 0.68, 1.1], "900 K": [0.71, 0.71, 0.74, 1.0]}, "highest_power_factor_over_relaxation_time_1e10_W_per_m_K2_s": {"300 K": 3.8, "600 K": 13, "900 K": 25}, "doping_at_that_power_factor_per_cm3": {"300 K": 1e+21, "600 K": 1e+21, "900 K": 1e+21}, "seebeck_coefficient_at_that_power_factor_microvolt_per_K": {"300 K": -33, "600 K": -63, "900 K": -88}, "with_a_coefficient_of_at_least_100_microvolt_per_K": {"highest_power_factor_over_relaxation_time_1e10_W_per_m_K2_s": {"300 K": 3.5, "600 K": 10, "900 K": 24}, "doping_at_that_power_factor_per_cm3": {"300 K": 4e+19, "600 K": 2e+20, "900 K": 7e+20}, "seebeck_coefficient_at_that_power_factor_microvolt_per_K": {"300 K": -132, "600 K": -119, "900 K": -100}}, "gap_of_these_bands_eV": 2.05}, "structure": {"cell": {"a": 11.356, "b": 5.985, "c": 6.254, "beta": 122.02}, "sites": [["Si", "4b", 0, 0.2455, 0], ["Te", "2a", 0.3642, 0, 0.6309], ["Se", "2a", 0.1269, 0, 0.9208], ["Se", "2a", 0.6197, 0, 0.3191], ["Se", "2a", 0.88, 0, 0.0957]], "relaxed_in": "r²SCAN+rVV10", "starting_structure": "a calculated one from the Open Quantum Materials Database"}, "ground_state": {"method": "r²SCAN+rVV10", "program": "dft", "energy_above_hull_meV_per_atom": 31, "magnetic_order": "none"}, "notes_on_the_results": {"notes": ["The bands are r²SCAN's, corrected by a fit to HSE06's own levels at 57 k-points. Near the edges the fit misses a point that is left out of it by about 1 meV, on average.", "The bands have a gap of 2.05 eV, against a gap of 1.53 eV in r²SCAN with spin–orbit coupling.", "Within 0.3 eV of their bottom, the conduction bands have minima at the zone-boundary point k = (1, 0, 0) (one valley). Here k is in the reciprocal axes of the conventional cell. Valleys with a barrier of under 15 meV between them count as one.", "The highest power factor is sought among the dopings of 10¹⁷ to 10²¹ per cm³ that give the coefficient the carriers' own sign, and leave the Fermi level within 0.5 eV of the gap. At 300, 600 and 900 K it is still rising at one of those limits. At 300, 600 and 900 K its coefficient is under 100 μV/K in size, so the carriers' own conduction of heat would leave a poor thermoelectric."], "on_the_method": {"known_error": "In our only tests with gaps over 1 eV in r²SCAN, on three oxides and TiCoSb, whose gaps reach 2.2 eV, it fell short of all 14 measured coefficients, typically by a third."}}, "run_times": {"this_property": ["r²SCAN single point, 2 runs (6 atoms): 9 s (48 k-points) and 19 s (240 k-points) on 4 vCPUs (AMD EPYC).", "r²SCAN single point with band energies, 2 runs (6 atoms, 48 k-points): 10 s (bands at 15 k-points) and 22 s (bands at 116 k-points) on 4 vCPUs (AMD EPYC).", "r²SCAN+SOC single point with band energies, 4 runs (6 atoms, 48 k-points): from 14 s (bands at 21 k-points) to 56 s (bands at 69 k-points) on 16 vCPUs (AMD EPYC), summing to 2.0 min.", "r²SCAN+SOC single point with band energies, 2 runs (6 atoms, 48 k-points, bands at 12 k-points): 25 to 27 s each on 4 vCPUs (AMD EPYC).", "Gaussian-process model of a hybrid's correction to the bands, 3 runs: 1 to 2 s each on 4 vCPUs (AMD EPYC), summing to 5 s.", "HSE06+SOC single point with band energies, 2 runs (6 atoms, 30 k-points, light settings): 2.3 min (bands at 20 k-points) and 3.4 min (bands at 25 k-points) on 16 vCPUs.", "BoltzTraP2, band interpolation and Boltzmann transport (6 atoms, 12 bands, 241 irreducible k-points): 10 s on 4 vCPUs (AMD EPYC).", "BoltzTraP2, band interpolation and search for valleys (6 atoms, 12 bands, 241 irreducible k-points): 6 s on 4 vCPUs (AMD EPYC).", "Together these used 2.2 vCPU-hours."]}}